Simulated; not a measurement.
{"formula": "NaBa4Re3O12", "space_group": "Im-3m", "property": "orbital make-up of the electronic states", "method": {"name": "r²SCAN, with Löwdin's projections of the states", "program": "our DFT code", "known_error": "In our tests on 61 crystals, our DFT code and VASP agreed within 0.05 eV on a centre and 1 point on a share nine times in ten, but another choice of orbitals often changes a share by 10 to 60% of itself, and typically moves a centre by 0.1 eV, or by 0.3 for an early metal's d and 0.7 for a metal's p."}, "notes": ["Our DFT code projects the states on free atoms' orbitals, made orthogonal by Löwdin's method, and our own script averages over energy, so counts and shares are approximate.", "A shell's centre is the mean energy of the middle 80% of its filled states, over all its element's atoms, and its marks are the means around their 10% and 90% points. Its count includes its share of the bonds, so a formally empty shell has one too.", "What a shell has below the lowest energy that is counted, as in the 2s bands of N, O and F, is left out, so its count can be short.", "Energies are from the valence-band top, and states are counted down to −12 eV, or −17 for Ba 5p. A shell may have gaps between its marks, so its centre is a mean and needn't be a level. Weight in a distant band can pull a mark far out, and the centre too.", "The shares of the highest filled and the lowest empty state are means over any states that are degenerate with them. Those within 0.3 eV can differ, since a flatter band nearby can outweigh that state.", "The rest of the states lies in shells that aren't named, such as most elements' outer s, or in no orbital, as between the atoms. Most metals' empty p shells aren't projected on, so their neighbours' counts and shares take in part of that weight.", "The empty d shell of Ba is projected on for the shares, and not for the counts.", "The d shell of Ba is wide enough to take in part of the neighbours' states, so its weight in the filled states can be too high.", "These states are calculated without spin–orbit coupling, which would split Ba 5p and Re 5d."], "values": {"filled_shells": {"Ba 5p": {"electrons_per_atom": 5.9, "centre_eV": -12.82, "lower_mark_eV": -13.1, "upper_mark_eV": -11.4}, "Re 5d": {"electrons_per_atom": 4.4, "centre_eV": -4.74, "lower_mark_eV": -7.5, "upper_mark_eV": -0.2}, "O 2p": {"electrons_per_atom": 5.0, "centre_eV": -4.65, "lower_mark_eV": -7.0, "upper_mark_eV": -2.9}}, "shares_within_0.3_eV_of_the_valence_band_top_percent": {"Re 5d": 64, "O 2p": 31, "Ba 5d": 3, "the rest": 2}, "shares_within_0.3_eV_of_the_conduction_band_bottom_percent": {"Re 5d": 61, "O 2p": 28, "Ba 5d": 8, "the rest": 3}, "shares_of_the_highest_filled_state_percent": {"Re 5d": 65, "O 2p": 28, "Ba 5d": 5, "the rest": 2}, "shares_of_the_lowest_empty_state_percent": {"Re 5d": 60, "O 2p": 25, "Ba 5d": 12, "the rest": 4}}, "structure": {"cell": {"a": 8.143}, "sites": [["Na", "2a", 0, 0, 0], ["Ba", "8c", 0.25, 0.25, 0.25], ["Re", "6b", 0, 0.5, 0.5], ["O", "12d", 0.25, 0, 0.5], ["O", "12e", 0.272, 0, 0]], "relaxed_in": "r²SCAN", "starting_structure": "a calculated one from the Alexandria database"}, "ground_state": {"method": "r²SCAN", "program": "our DFT code", "energy_above_hull_meV_per_atom": 54, "magnetic_order": "none"}, "notes_on_the_results": {"notes": ["The highest energy at which Ba 5p holds most of the states is −12.46 eV, and the next band begins 3.85 eV above that.", "The remaining notes are on the crystal's structure and ground state.", "At its size, the gap in r²SCAN is typically 20 to 40% too narrow, by our tests, and can be under half the real one."]}, "run_times": {"this_property": ["Our DFT code, r²SCAN single point with density of states, 2 runs (20 atoms, 5×5×5 k-mesh, 10×10×10 k-mesh for the density of states): 15 to 31 s each on 16 vCPUs (Intel Xeon).", "Of these, the runs added for the analysis of the shells (methods run: r²SCAN) used 4.0 vCPU-minutes.", "Of these, the runs added for the analysis of the band edges (methods run: r²SCAN) used 8.3 vCPU-minutes.", "A calculation may also rest on runs that weren't added for it."]}}